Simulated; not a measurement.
{"title": "Cl* → Cl(g), at a surface Al atom on AlSb(110)", "sort": "desorption of a radical", "process": "epitaxy on AlSb from the vapour, or its doping, pretreatment or contamination", "equation": "Cl* → Cl(g)", "surface": "AlSb(110): unreconstructed, and the face of cleavage rather than the usual one of growth. It is clean but for the reacting site. The site is two bonded surface atoms (Al and Sb), of which the first bears Cl and the second nothing. The step takes place at the first of those two atoms. In the equation, * marks a group on the surface.", "series": [{"series": "desorption of a radical, as the crystal changes (reaction: Cl* → Cl(g); face: (110); cover of the other sites: none; other atom's group: nothing)", "what_changes": "the crystal", "here": "AlSb, at a surface Al atom"}, {"series": "desorption of a radical, as the reaction changes (crystal: AlSb; face: (110); cover of the other sites: none; other atom's group: nothing; at a surface Al atom)", "what_changes": "the reaction", "here": "Cl* → Cl(g)"}], "method": {"slab": "The slab has 5 atomic layers, and was built at the bulk's r²SCAN+rVV10 lattice constants. Its lowest layer is held, as is the underside's ending of H. The top's reconstruction and cover were chosen, and weren't tested against others. For this record DFT relaxed all but the 24 held atoms of the slab's 73 (Al₃₀Sb₃₀H₁₂Cl), in a periodic cell of 13.06 by 12.32 Å at 90° (1.61 nm²) that is 25 Å high.", "dft": "Plane-wave PAW DFT in our DFT code, with a cutoff of 510 eV (around which the plane waves fade out), a 2×2 mesh of k-points shifted from Γ by 0.5 and 0.5 of a step, Gaussian smearing of 0.02 eV and a dipole correction. Each gas is one molecule in a box, at the same cutoff. Structures were converged on r²SCAN+rVV10's own forces, to 0.03 eV/Å unless a doubt says otherwise, by our optimiser, in which a learned potential only chooses the next point. Each energy is then a single point with a search for lower electronic states, magnetic ones included. The values in HSE06-D3(BJ), rev-vdW-DF2, RPBE and ωB97M-V are such single points on r²SCAN+rVV10's structures, and not those methods' own minima or saddles. RPBE has no dispersion term, so can put a state that dispersion binds, as it does a large adsorbed molecule, far too high.", "search": "Where a state's sites or forms were searched, that was done with the potential PET-MAD (PET-MAD-S 1.6, learned from r²SCAN without spin), with D3(BJ) added. DFT relaxed the lowest few, and its lowest is given, passing over any that were seen to have split or swapped atoms. A lower form may exist.", "warnings": "The optimiser's points go through the program's interface for dynamics, which can warn of a trajectory's energy whenever the search jumps to an unrelated structure. A real change of electronic state at a given structure shows against its single point, and is then listed as a doubt."}, "known_errors": ["Too few measurements were found to check this sort of step. Against the measured barrier to methyl's desorption from GaAs(001), whose face and coverage needn't be ours, r²SCAN+rVV10 was 0.37 eV too low (19% of its size). On the same structures the error was 0.26 eV (13%) in HSE06-D3(BJ), 0.36 eV (18%) in rev-vdW-DF2, 0.74 eV (38%) in RPBE.", "On our structures, mostly of non-metals, VASP's single points repeated 133 of r²SCAN+rVV10's barriers to 0.008 eV on average (1% of their mean size), and 159 reaction energies to 0.012 eV (1%). A finer k-mesh moved such values by under 0.01 eV on average (under 1%), and by 0.17 eV at most.", "Energies are electronic ones, extrapolated to no smearing, with no zero-point, thermal or entropy terms and no spin–orbit coupling. They hold for this slab and coverage, and the slab's size wasn't varied for this case."], "values": [{"quantity": "desorption energy", "definition": "The energy that it takes to break the Al–Cl bond and carry the radical to the gas, with the surface relaxed before and after. No path between the two was calculated.", "eV": {"r²SCAN+rVV10": 3.46, "HSE06-D3(BJ)": 3.4, "rev-vdW-DF2": 3.34, "RPBE": 3.0}, "agreement": "The slab's 3 methods with dispersion agree on the sign, and span 0.12 eV, or 3% of r²SCAN+rVV10's value. RPBE, without dispersion, has the same sign as r²SCAN+rVV10."}], "states": {"about": "All of these are r²SCAN+rVV10's, unless a key names another method. An atom's number is its place in the cell, and a bonded neighbour is any atom within about 1.3 times the sum of the covalent radii, which at a saddle can be a mere contact. Atoms' moments are Hirshfeld's. A slab's gap and edges are those of the whole thin slab at its k-points, surface states and underside included, so they aren't the material's own. Those points omit Γ, so they can overstate even the slab's gap, and serve only to compare states. The dipole is the whole cell's, and is positive where its positive end is on top.", "each": [{"state": "the surface before", "formula": "Al₃₀Sb₃₀H₁₂Cl", "forms_relaxed_by_dft": 2, "bonded_neighbours_Å": {"Al8": "Cl73 2.13, Sb4 2.66, Sb20 2.69, Sb5 2.74", "Cl73": "Al8 2.13"}, "bader_charges_e": {"Al8": 2.0, "Cl73": -0.85}, "moments_muB": {"cell": 1.0, "Sb5": 0.61}, "gap_eV": {"r²SCAN+rVV10": 0.57, "HSE06-D3(BJ)": 0.89}, "band_edges_from_the_vacuum_eV": {"r²SCAN+rVV10": {"highest_filled": -5.5, "lowest_empty": -4.93}, "HSE06-D3(BJ)": {"highest_filled": -5.65, "lowest_empty": -4.77}}, "dipole_e_Å": -0.04, "positions_Å": "Sb4 2.16 4.30 16.39; Sb5 6.47 4.69 15.95; Al8 4.12 6.08 16.16; Sb20 4.36 7.59 13.95; Cl73 4.26 7.34 17.87"}, {"state": "the surface after", "formula": "Al₃₀Sb₃₀H₁₂", "forms_relaxed_by_dft": 2, "bonded_neighbours_Å": {"Al8": "Sb20 2.63, Sb5 2.64, Sb4 2.64"}, "bader_charges_e": {"Al8": 1.65}, "gap_eV": {"r²SCAN+rVV10": 1.44, "HSE06-D3(BJ)": 1.76}, "band_edges_from_the_vacuum_eV": {"r²SCAN+rVV10": {"highest_filled": -5.35, "lowest_empty": -3.91}, "HSE06-D3(BJ)": {"highest_filled": -5.51, "lowest_empty": -3.74}}, "dipole_e_Å": 0.14, "positions_Å": "Sb4 2.18 4.33 16.36; Sb5 6.54 4.34 16.36; Al8 4.36 5.61 15.58; Sb20 4.36 7.65 13.92"}, {"state": "Cl in the gas", "formula": "Cl", "bonded_neighbours_Å": {"Cl1": "none"}, "bader_charges_e": {"Cl1": 0.0}, "moments_muB": {"molecule": 1.0, "Cl1": 1.0}}]}, "run_times": ["relaxations with the learned potential PET-MAD and D3(BJ), 2 runs (72 to 73 atoms): 20 to 22 s each on 8 vCPUs (AMD EPYC).", "r²SCAN+rVV10 relaxation in our DFT code, with the learned potential PET-MAD choosing the steps, 4 runs (72 to 73 atoms): 37 to 1,028 s each on 16 vCPUs (AMD EPYC, Intel Xeon).", "r²SCAN+rVV10 single point in our DFT code, with a search for lower electronic states, 4 runs (72 to 73 atoms): 89 to 553 s each on 16 vCPUs (AMD EPYC, Intel Xeon).", "rev-vdW-DF2 single point in our DFT code, with a search for lower electronic states, 2 runs (72 to 73 atoms): 142 to 172 s each on 16 vCPUs (AMD EPYC, Intel Xeon).", "RPBE single point in our DFT code, with a search for lower electronic states, 2 runs (72 to 73 atoms): 97 to 127 s each on 16 vCPUs (Intel Xeon).", "HSE06-D3(BJ) single point in our DFT code, with a search for lower electronic states, 2 runs (72 to 73 atoms): 21 to 22 s each on one H100.", "ωB97M-V single point in our DFT code, with a search for lower electronic states (72 atoms): 57 s on one H100.", "r²SCAN+rVV10 relaxation of a molecule in our DFT code, with the learned potential PET-MAD choosing the steps (1 atoms): 79 s on 8 vCPUs (AMD EPYC).", "r²SCAN+rVV10 single point of a molecule in our DFT code, with a search for lower electronic states (1 atoms): 112 s on 8 vCPUs (AMD EPYC).", "rev-vdW-DF2 single point of a molecule in our DFT code, with a search for lower electronic states (1 atoms): 89 s on 8 vCPUs (AMD EPYC).", "RPBE single point of a molecule in our DFT code, with a search for lower electronic states (1 atoms): 29 s on 8 vCPUs (AMD EPYC).", "HSE06-D3(BJ) single point of a molecule in our DFT code, with a search for lower electronic states (1 atoms): 28 s on 8 vCPUs (AMD EPYC).", "ωB97M-V single point of a molecule in our DFT code, with a search for lower electronic states (1 atoms): 81 s on 8 vCPUs (AMD EPYC)."]}